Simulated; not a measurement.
{"formula": "YAuSe2", "space_group": "Ama2", "property": "Bader charges", "method": {"name": "r²SCAN, with Bader's analysis of the density", "program": "our DFT code", "known_error": "In our tests on over 100 crystals, our DFT code's and VASP's mean charges of an element differed by 0.01 e in the median, and by about 0.3 e at most, in perchlorates, where our DFT code's match a calculation with all the electrons."}, "notes": ["Sites are numbered by element in the order of the structure's list, and are given only where an element's atoms differ by 0.05 e or more.", "A Bader charge is not an oxidation state: in a salt it's usually smaller, and in an alloy it also counts how the atoms share the space.", "Our own script averages the atoms' charges, and gives any maximum of the density on a bond between two like atoms of a non-metal or metalloid to those atoms.", "The values leave out spin–orbit coupling.", "The remaining notes are on the crystal's structure and ground state.", "The gap in r²SCAN is typically 20 to 30% too narrow, by our tests."], "caution": "The crystal's structure or ground state is in some doubt; see the notes after the results.", "values": {"mean_charges_e": {"Y": 1.93, "Au": -0.15, "Se": -0.89}, "charges_of_unlike_sites_e": {"Se1": -1.22, "Se2": -0.56}, "mean_basin_volumes_Å3": {"Y": 15.4, "Au": 23.3, "Se": 28.4}}, "structure": {"cell": {"a": 7.841, "b": 3.906, "c": 12.491}, "sites": [["Y", "4b", 0.25, 0.0133, 0], ["Au", "4a", 0, 0, 0.1959], ["Se", "4a", 0, 0, 0.4241], ["Se", "4b", 0.25, 0.1046, 0.6847]], "relaxed_in": "r²SCAN", "starting_structure": "a calculated one from the Alexandria database"}, "ground_state": {"method": "r²SCAN", "program": "our DFT code", "energy_above_hull_meV_per_atom": 88, "magnetic_order": "none"}, "notes_on_the_results": {"notes": ["The remaining notes are on the crystal's structure and ground state.", "Another structure of this formula, one built by analogy with a form of YAgSe₂, in space group Pnma, lies 32 meV per atom below the crystal."]}, "run_times": {"this_property": ["Our DFT code, r²SCAN single point with Bader charges (8 atoms, 240 k-points): 37 s on 4 vCPUs (Intel Xeon)."]}}